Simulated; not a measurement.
{"formula": "K2Na(NH2)3", "space_group": "P4_2/m", "property": "electronic permittivity and Born charges", "method": {"name": "HSE06 perturbation theory, with the ions held, on the structure from r²SCAN", "program": "dft", "known_error": "In our tests of HSE06 on 19 crystals without moments, the electronic permittivity was typically 2% from the measured one, and at worst 35% too low, but no tested crystal was molecular or hydrogen-bonded."}, "notes": ["The indices and the reflectance, at normal incidence, hold well below the gap and above the vibrations, and the polarisability is by Clausius and Mossotti's relation. A single permittivity is a mean over directions, and the single index and the reflectance follow from the mean electronic permittivity. The principal indices are listed lowest first, and the birefringence is their spread.", "Tensors have x along a and y in the plane of a and b, and a Born tensor is that of the atom at its site's listed position, with a row for each direction of the field. An element's sites are numbered in the structure's order.", "The structure's stability wasn't tested in HSE06.", "The remaining notes are on the crystal's structure and ground state.", "The gap in r²SCAN is typically 20 to 30% too narrow, by our tests."], "structure": {"cell": {"a": 6.995, "c": 12.298}, "sites": [["K", "2a", 0, 0, 0], ["K", "2f", 0.5, 0.5, 0.25], ["K", "4i", 0, 0.5, 0.152], ["Na", "4j", 0.3647, 0.3287, 0], ["N", "4j", 0.2749, 0.6599, 0], ["N", "8k", 0.1894, 0.7324, 0.3356], ["H", "8k", 0.0611, 0.668, 0.3521], ["H", "8k", 0.1512, 0.8344, 0.2802], ["H", "8k", 0.2501, 0.2927, 0.4351]], "relaxed_in": "r²SCAN", "starting_structure": "a measured one from the Crystallography Open Database"}, "values": {"electronic_permittivity": 2.37, "refractive_index": 1.54, "principal_refractive_indices": [1.532, 1.545, 1.545], "birefringence": 0.013, "reflectance_below_the_gap": 0.045, "electronic_polarisability_Å3_per_formula_unit": 11.3, "electronic_permittivity_tensor": [[2.39, 0, 0], [0, 2.39, 0], [0, 0, 2.35]], "born_charges_e": [{"site": "K1", "mean": 1.03, "tensor": [[1.0, 0.01, 0], [0, 1.06, 0], [0, 0, 1.03]]}, {"site": "K2", "mean": 1.1, "tensor": [[1.12, -0.02, 0], [0.02, 1.12, 0], [0, 0, 1.05]]}, {"site": "K3", "mean": 1.1, "tensor": [[1.1, -0.05, 0], [-0.05, 1.13, 0], [0, 0, 1.06]]}, {"site": "Na", "mean": 0.96, "tensor": [[0.93, 0.01, 0], [0.01, 0.95, 0], [0, 0, 1.0]]}, {"site": "N1", "mean": -1.16, "tensor": [[-1.51, 0.15, 0], [0.13, -0.95, 0], [0, 0, -1.02]]}, {"site": "N2", "mean": -1.16, "tensor": [[-0.97, 0.03, 0.07], [0.04, -1.25, -0.28], [0.08, -0.27, -1.28]]}, {"site": "H1", "mean": 0.05, "tensor": [[-0.23, -0.16, 0.02], [-0.18, 0.17, 0.09], [0.05, 0.08, 0.22]]}, {"site": "H2", "mean": 0.07, "tensor": [[0.11, 0.11, -0.12], [0.13, 0.05, 0.19], [-0.12, 0.19, 0.04]]}, {"site": "H3", "mean": 0.07, "tensor": [[-0.04, 0.06, -0.19], [0.06, 0.26, 0.03], [-0.23, 0.05, -0.01]]}]}, "ground_state": {"method": "r²SCAN", "program": "dft", "energy_above_hull_meV_per_atom": 0, "magnetic_order": "none"}, "run_times": {"this_property": ["HSE06 single point (48 atoms, 8 k-points): 12 s on 16 vCPUs (AMD EPYC).", "HSE06 DFPT permittivity and Born charges with their ground state (48 atoms, 8 k-points, further k-points of its own for the field's response): 79 s on 32 vCPUs (AMD EPYC).", "Together these used 45 vCPU-minutes."]}}